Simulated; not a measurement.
{"formula": "PdGa6Al", "space_group": "C2/m", "property": "electric field gradients and quadrupole couplings", "method": {"name": "r²SCAN", "program": "our DFT code", "known_error": "In our tests on 74 crystals, 83 quadrupole couplings of various elements lay typically 10% from the measured ones, and within 25% four times in five, though small ones can be far off."}, "notes": ["The gradients are for atoms at rest. Vzz is the tensor's principal value of largest size. A coupling is the size of eQVzz/h, for the isotope's tabulated quadrupole moment Q (Stone, IAEA, INDC(NDS)-0833, 2021). A site's number counts its element's sites in the structure's order.", "The gradient at Pd is what is left of large parts that cancel. In our repeats of gradients over 0.3 × 10²¹ V/m² that passed our other checks, our DFT code's and VASP's sizes differed by over a quarter at 3 of 36 sites of Pd and 12 of 55 of Pt."], "caution": "Some of these results are doubtful; see the notes after them.", "structure": {"cell": {"a": 4.536, "b": 11.845, "c": 5.236, "beta": 89.35}, "sites": [["Pd", "2a", 0, 0, 0], ["Ga", "4i", 0.5024, 0, 0.7522], ["Ga", "8j", 0.1142, 0.199, 0.2474], ["Al", "2c", 0, 0, 0.5]], "relaxed_in": "r²SCAN", "starting_structure": "a calculated one from the Alexandria database"}, "values": {"sites": {"Pd": {"Vzz_1e21_V_per_m2": -1.66, "asymmetry": 0.64, "isotope": "105Pd", "quadrupole_coupling_size_MHz": 26.5, "highest_NQR_line_MHz": 7.44}, "Ga1": {"Vzz_1e21_V_per_m2": 11.8, "asymmetry": 0.23, "isotope": "69Ga", "quadrupole_coupling_size_MHz": 48.7, "highest_NQR_line_MHz": 24.6}, "Ga2": {"Vzz_1e21_V_per_m2": -4.45, "asymmetry": 0.75, "isotope": "69Ga", "quadrupole_coupling_size_MHz": 18.4, "highest_NQR_line_MHz": 10.0}, "Al": {"Vzz_1e21_V_per_m2": -1.41, "asymmetry": 0.42, "Vzz_axis": "along c (towards a neighbouring Pd)", "isotope": "27Al", "quadrupole_coupling_size_MHz": 5.01, "highest_NQR_line_MHz": 1.45}}}, "ground_state": {"method": "r²SCAN", "program": "our DFT code", "energy_above_hull_meV_per_atom": 109, "magnetic_order": "none"}, "notes_on_the_results": {"notes": ["By Löwdin's projections, Al's p orbital along the axis of Vzz holds 0.75 electrons, and the two across it 0.66 each on average. These counts move charge from anions to cations, so they compare only between sites with like neighbours, and to about 0.03 electron. In our tests an imbalance of under 0.2 electron followed the gradient poorly.", "At Pd, Ga1 and Ga2, a coarser mesh of k-points may change the gradient by up to a quarter, or by 0.04 × 10²¹ V/m² where it is small."]}, "run_times": {"this_property": ["Our DFT code, r²SCAN single point with electric field gradients, 2 runs (8 atoms): 28 s (1,323 k-points) and 37 s (2,916 k-points) on 16 vCPUs (Intel Xeon).", "Our DFT code, r²SCAN single point (8 atoms, 768 k-points): 22 s on 16 vCPUs (Intel Xeon).", "Together these used 23 vCPU-minutes."]}}